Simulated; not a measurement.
{"formula": "CsNa2BS3", "space_group": "Pmmn", "property": "band gap", "method": {"name": "HSE06, without phonons or spin–orbit coupling, but for the values that name the coupling", "program": "dft", "known_error": "In our tests on 150 semiconductors to which it gave 1 to 4 eV, HSE06 missed the measured gap by 0.3 eV on average, and was up to about 1 eV too narrow in ionic ones."}, "notes": ["HSE06's band edges were sought on its k-mesh, at points where the ground state's bands lie at or near their edges, and where its own levels pointed to a narrower gap. So a place that symmetry doesn't fix is usually taken from those bands, and is only rough.", "Coordinates of k are in the reciprocal axes of the conventional cell."], "values": {"band_gap_eV": 3.47, "gap_type": "indirect", "valence_top_at": "zone-boundary point k = (0, 0, 0.5)", "conduction_bottom_at": "near k = (0, 0.12, 0)", "least_direct_gap_eV": 3.55, "least_direct_gap_at": "zone-boundary point k = (0, 0, 0.5)", "band_gap_with_spin_orbit_eV": 3.47}, "structure": {"origin_choice": 2, "cell": {"a": 7.005, "b": 7.283, "c": 6.72}, "sites": [["Cs", "2a", 0.25, 0.25, 0.1111], ["Na", "4e", 0.25, 0.5265, 0.6278], ["B", "2b", 0.25, 0.75, 0.2258], ["S", "2b", 0.25, 0.75, 0.9564], ["S", "4f", 0.5259, 0.25, 0.6324]], "relaxed_in": "r²SCAN+rVV10", "starting_structure": "a calculated one, made by putting other elements into a structure from the Materials Project or the Crystallography Open Database and relaxing it with the learned potential PET-OMat"}, "ground_state": {"method": "r²SCAN+rVV10", "program": "dft", "energy_above_hull_meV_per_atom": 0, "band_gap_eV": 2.78, "magnetic_order": "none"}, "notes_on_the_results": {"notes": ["Spin–orbit coupling doesn't change the gap in r²SCAN on this structure, and so is taken not to change HSE06's."]}, "run_times": {"this_property": ["HSE06 single point with band energies (14 atoms, 36 k-points, bands at 6 k-points): 22 s on 16 vCPUs (Intel Xeon).", "r²SCAN single point, 2 runs (14 atoms): 9 s (36 k-points) and 15 s (108 k-points) on 4 vCPUs (Intel Xeon).", "r²SCAN single point with band energies (14 atoms, 36 k-points, bands at 67 k-points): 7 s on 16 vCPUs (AMD EPYC).", "r²SCAN single point with band energies, 3 runs (14 atoms, 36 k-points): from 8 s (bands at 6 k-points) to 13 s (bands at 28 k-points) on 4 vCPUs (Intel Xeon), summing to 33 s.", "r²SCAN+SOC single point with band energies (14 atoms, 36 k-points, with a search for the band edges over many further k-points): 9 s on 16 vCPUs (Intel Xeon).", "Together these used 14 vCPU-minutes.", "Of these, the runs added for a study of the band edges with spin–orbit coupling (methods run: r²SCAN, r²SCAN+SOC) used 8.1 vCPU-minutes.", "A calculation may also rest on runs that weren't added for it."]}}